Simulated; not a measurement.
{"material": "Pm-3m TmAu(110) on I4/mcm Hf₂Si(211)", "family": "joints between two conductors", "design": {"substrate": "Hf2Si", "film": "TmAu", "fit": 1}, "method": "One abrupt interface between two stoichiometric slabs in vacuum, at 0 K, with the film strained to the substrate. Indices are on the axes of each space group's standard setting. Each crystal was relaxed beforehand in r²SCAN+rVV10 in VASP. The learned potential PET-MAD ranked its faces and endings, and with D3 chose the arrangement, and but for magnetic metals and some other magnets set the film's thinning and inner displacements and each slab's far face, which DFT holds as they are. r²SCAN+rVV10 in our DFT code (PAW, 480 eV, dipole correction) relaxed up to 6 Å on each side of the interface, and the same atoms of each slab alone, for up to three pairs of endings. The values are those of the pair with the highest work of separation less the cost of its two cuts, which is the potential's less what the bare slabs gain in DFT.", "check_against_measurements": {"summary": "The works were compared with published values for 30 pairs. The 6 pairs of solid elements, whose values rest on estimated surface energies, were 0.27 J/m² off (root mean square), but the 24 of a metal on a carbide, nitride or boride, mostly measured as liquid drops and then raised by 28% (the median by which the solid metals' calculated surface energies exceed their liquids' measured surface tensions), were 1.3 J/m² too high on average, and their differences hardly beat predicting none (1.15 against 1.26 J/m²). The work functions of 41 faces, nearly all of elements, were 0.31 eV off, and 0.11 eV too low on average. Works between other compounds, and the distance, are unchecked. About a fifth of the library was added after this comparison: most of its magnets, ordered alloys and semimetals, every crystal of over 24 atoms, and those with Pr, Nd or a noble gas.", "properties": {"work of separation": {"bar": "missed, with an error in a change of 1.18 J/m², against a bar of 0.45 and 1.44 for predicting no change", "least_change_taken_as_resolved": "1.45 J/m²"}, "contact potential": {"bar": "missed, with an error in a change of 0.41 eV, against a bar of 0.30 and 0.82 for predicting no change", "least_change_taken_as_resolved": "0.45 eV"}}}, "known_limit": "Where our DFT code holds a lanthanide's 4f shell in the core, it uses pslibrary's PAW files with an added f projector. That projector was set by agreement with VASP, so a repeat in VASP isn't wholly independent.", "warnings": ["The 4f electrons of Tm are held in the core, as for a trivalent atom, by pslibrary's PAW files with an added f projector that was set by agreement with VASP.", "Nothing tests how far the two crystals would react in time, or whether this interface could be grown. Other faces, endings or oxygen contents can give very different values."], "caution": "Some of these results are doubtful; see the notes after them.", "substrate": {"formula": "Hf2Si", "space_group": "I4/mcm", "lattice_lengths_A": [6.538, 6.538, 5.157], "face": "(211)", "cells_in_the_ending": 1, "outer_planes_before_relaxing": "HfSi, Hf₂ at 0.6 Å, HfSi at 1.2 Å, HfSi at 2.7 Å", "on_the_relaxed_bare_face": "each element's outermost atom lies at a depth of 0.0 Å for Si and 0.4 Å for Hf", "bare_work_function_eV": 4.24}, "film": {"formula": "TmAu", "space_group": "Pm-3m", "lattice_lengths_A": [3.51, 3.51, 3.51], "face": "(110)", "cells_in_the_ending": 1, "outer_planes_before_relaxing": "TmAu, TmAu at 2.5 Å", "on_the_relaxed_bare_face": "each element's outermost atom lies at a depth of 0.0 Å for Tm and 0.4 Å for Au", "note": "The lattice lengths are the unstrained crystal's, and the bare levels the strained film's.", "bare_work_function_eV": 3.56}, "fit": "8 cells of TmAu(110) on 3 of Hf₂Si(211), with [1-1-2] along [01-1], in 130.0 Å² and 170 atoms; the film is strained by −2.9% and −3.9% in the plane and +3.6% along its normal", "values": {"work_of_separation_J_per_m2": 2.8, "shortest_distance_across_A": 2.59, "contact_potential_eV": -0.69}, "standard_errors": {}, "definitions": {"work_of_separation_J_per_m2": "The energy to part the interface into two relaxed slabs, with the film still strained.", "shortest_distance_across_A": "The shortest distance between an atom of the substrate and one of the film.", "contact_potential_eV": "The film's work function less the substrate's, on the bare faces that join."}, "search": ["the learned potential PET-MAD, with D3's dispersion, relaxed 32 placings, and has a work of separation of 2.84 J/m² for this one", "Hf₂Si ends, before relaxing and in one cell of its face, in HfSi, Hf₂ at 0.6 Å, HfSi at 1.2 Å, HfSi at 2.7 Å", "TmAu ends, before relaxing and in one cell of its face, in TmAu, TmAu at 2.5 Å", "the potential has no spin, and was given Y in place of Tm"], "other_endings": [], "bonding": "shortest distance across 2.59 Å (Au–Si, the film's atom first); contacts within 1.17 times their covalent radii and 0.7 Å of both atoms' shortest: Au–Si 2.3 per nm² at 2.59–2.66 Å, Tm–Si 5.4 per nm² at 2.76–3.28 Å, Au–Hf 9.2 per nm² at 2.77–3.30 Å, Tm–Hf 9.2 per nm² at 3.11–3.51 Å", "structure": {"cell_A": [[-1.526, 8.186, 0.0], [-15.88, 0.0, 0.0], [0.0, 0.0, 38.4]], "symbols": "Si Hf Hf Hf Hf Si Si Hf Hf Hf Hf Si Si Hf Hf Hf Hf Si Si Hf Hf Hf Hf Si Si Hf Hf Hf Hf Si Si Hf Hf Hf Hf Si Si Hf Hf Hf Hf Si Si Hf Hf Hf Hf Si Si Hf Hf Hf Hf Si Si Hf Hf Hf Hf Si Si Hf Hf Hf Hf Si Si Hf Hf Hf Hf Si Si Hf Hf Hf Hf Si Si Hf Hf Hf Hf Si Si Hf Hf Hf Hf Si Tm Au Tm Au Tm Au Tm Au Tm Au Tm Au Tm Au Tm Au Tm Au Tm Au Tm Au Tm Au Tm Au Tm Au Tm Au Tm Au Tm Au Tm Au Tm Au Tm Au Tm Au Tm Au Tm Au Tm Au Tm Au Tm Au Tm Au Tm Au Tm Au Tm Au Tm Au Tm Au Tm Au Tm Au Tm Au Tm Au Tm Au Tm Au Tm Au Tm Au", "substrate_atoms": 90, "positions_from_the_learned_potential_A": [[-8.89, 7.6, 7.0], [-10.14, 3.17, 7.37], [-7.59, 5.22, 7.64], [-11.59, 8.11, 7.72], [-7.55, 1.97, 8.07], [-10.21, 5.79, 8.19], [-6.2, 3.88, 9.58], [-8.84, 7.62, 9.81], [-10.09, 1.55, 10.11], [-8.85, 4.38, 10.24], [-11.6, 6.47, 10.56], [-7.44, 2.04, 10.84], [-8.7, 0.18, 12.1], [-6.06, 3.92, 12.34], [-8.84, 6.02, 12.66], [-6.06, 0.67, 12.82], [-8.83, 2.76, 13.14], [-11.48, 6.5, 13.38], [-7.46, 4.66, 14.66], [-8.59, 0.22, 14.91], [-6.05, 2.31, 15.2], [-10.1, 5.15, 15.38], [-7.57, 7.28, 15.68], [-8.71, 2.82, 15.9], [-9.96, 0.9, 17.26], [-7.39, 4.75, 17.46], [-10.07, 6.75, 17.82], [-7.31, 1.53, 17.83], [-10.08, 3.52, 18.19], [-7.41, 7.38, 18.36], [-3.6, 7.6, 7.0], [-4.85, 3.17, 7.37], [-2.29, 5.22, 7.64], [-6.3, 8.11, 7.72], [-2.26, 1.97, 8.07], [-4.91, 5.79, 8.19], [-0.91, 3.88, 9.58], [-3.54, 7.62, 9.81], [-4.8, 1.55, 10.11], [-3.56, 4.38, 10.24], [-6.3, 6.47, 10.56], [-2.15, 2.04, 10.84], [-3.41, 0.18, 12.1], [-0.77, 3.92, 12.34], [-3.54, 6.02, 12.66], [-0.76, 0.67, 12.82], [-3.54, 2.76, 13.14], [-6.19, 6.5, 13.38], [-2.15, 4.63, 14.59], [-3.29, 0.21, 14.9], [-0.75, 2.27, 15.25], [-4.81, 5.14, 15.35], [-2.29, 7.24, 15.66], [-3.41, 2.77, 15.9], [-4.62, 0.96, 17.26], [-2.02, 4.67, 17.25], [-4.82, 6.74, 17.8], [-1.96, 1.46, 17.94], [-4.8, 3.58, 18.14], [-2.2, 7.12, 18.35], [-14.18, 7.6, 7.0], [-15.43, 3.17, 7.37], [-12.88, 5.22, 7.64], [-16.89, 8.11, 7.72], [-12.85, 1.97, 8.07], [-15.5, 5.79, 8.19], [-11.49, 3.88, 9.58], [-14.13, 7.62, 9.81], [-15.38, 1.55, 10.11], [-14.14, 4.38, 10.24], [-16.89, 6.47, 10.56], [-12.74, 2.04, 10.84], [-14.0, 0.18, 12.1], [-11.36, 3.92, 12.34], [-14.13, 6.02, 12.66], [-11.35, 0.67, 12.82], [-14.12, 2.76, 13.14], [-16.78, 6.5, 13.38], [-12.74, 4.63, 14.65], [-13.88, 0.19, 14.92], [-11.35, 2.29, 15.24], [-15.39, 5.11, 15.36], [-12.87, 7.25, 15.66], [-13.99, 2.76, 15.9], [-15.23, 0.83, 17.29], [-12.7, 4.65, 17.42], [-15.37, 6.68, 17.84], [-12.6, 1.46, 17.9], [-15.44, 3.45, 18.12], [-12.73, 7.24, 18.33], [-13.82, 2.4, 31.4], [-0.82, 1.89, 30.97], [-15.99, 3.43, 28.51], [-14.52, 0.87, 28.86], [-13.82, 2.4, 25.92], [-0.82, 1.89, 25.92], [-16.01, 3.53, 23.24], [-14.64, 0.91, 23.49], [-13.8, 2.6, 20.75], [-0.98, 2.05, 20.63], [-2.29, 4.45, 31.4], [-5.17, 3.94, 30.97], [-4.46, 5.47, 28.51], [-2.99, 2.92, 28.86], [-2.29, 4.45, 25.92], [-5.17, 3.93, 25.92], [-4.33, 5.52, 23.32], [-2.95, 3.01, 22.9], [-2.19, 4.64, 20.38], [-4.98, 3.9, 20.95], [-12.41, 5.47, 31.4], [-15.29, 4.96, 30.97], [-14.58, 6.5, 28.51], [-13.11, 3.94, 28.86], [-12.4, 5.47, 25.92], [-15.28, 4.96, 25.92], [-14.57, 6.53, 23.16], [-13.03, 3.98, 23.33], [-12.25, 5.63, 20.65], [-15.15, 5.23, 20.37], [-16.76, 7.52, 31.4], [-3.76, 7.01, 30.97], [-1.53, 0.36, 28.51], [-1.58, 5.99, 28.86], [-16.75, 7.52, 25.92], [-3.76, 7.0, 25.92], [-1.7, 0.48, 23.21], [-1.54, 6.15, 23.32], [-16.83, 7.85, 20.79], [-3.78, 7.21, 20.52], [-3.71, 1.38, 31.4], [-6.59, 0.87, 30.97], [-5.88, 2.4, 28.51], [-5.93, 8.03, 28.86], [-3.7, 1.38, 25.92], [-6.58, 0.86, 25.92], [-5.81, 2.35, 23.34], [-6.05, 7.93, 23.42], [-4.15, 1.24, 20.32], [-6.9, 0.33, 20.4], [-8.06, 3.43, 31.4], [-10.94, 2.92, 30.97], [-10.23, 4.45, 28.51], [-8.76, 1.89, 28.86], [-8.05, 3.42, 25.92], [-10.93, 2.91, 25.92], [-10.12, 4.45, 23.24], [-8.76, 1.89, 23.39], [-7.75, 3.15, 20.63], [-10.96, 3.07, 20.82], [-6.64, 6.5, 31.4], [-9.53, 5.99, 30.97], [-8.82, 7.52, 28.51], [-7.35, 4.96, 28.86], [-6.64, 6.49, 25.92], [-9.52, 5.98, 25.92], [-8.93, 7.51, 23.09], [-7.25, 4.97, 23.41], [-6.53, 6.23, 20.79], [-9.33, 5.62, 20.29], [-9.47, 0.36, 31.4], [-13.88, 8.03, 30.97], [-11.64, 1.38, 28.51], [-11.7, 7.01, 28.86], [-9.46, 0.35, 25.92], [-13.87, 8.03, 25.92], [-11.67, 1.33, 23.21], [-11.73, 6.96, 23.43], [-9.73, 0.57, 20.3], [-14.09, 8.08, 20.39]], "relaxed_positions_A": [[-8.89, 7.6, 7.0], [-10.14, 3.17, 7.37], [-7.59, 5.22, 7.64], [-11.59, 8.11, 7.72], [-7.55, 1.97, 8.07], [-10.21, 5.79, 8.19], [-6.2, 3.88, 9.58], [-8.84, 7.62, 9.81], [-10.09, 1.55, 10.11], [-8.85, 4.38, 10.24], [-11.6, 6.47, 10.56], [-7.44, 2.04, 10.84], [-8.7, 0.18, 12.1], [-6.06, 3.92, 12.34], [-8.84, 6.02, 12.66], [-6.06, 0.67, 12.82], [-8.83, 2.76, 13.14], [-11.48, 6.5, 13.38], [-7.46, 4.66, 14.66], [-8.59, 0.21, 14.9], [-6.05, 2.31, 15.22], [-10.1, 5.15, 15.39], [-7.56, 7.27, 15.68], [-8.7, 2.81, 15.9], [-9.95, 0.89, 17.27], [-7.39, 4.74, 17.44], [-10.06, 6.73, 17.85], [-7.32, 1.54, 17.87], [-10.09, 3.51, 18.17], [-7.41, 7.39, 18.38], [-3.6, 7.6, 7.0], [-4.85, 3.17, 7.37], [-2.29, 5.22, 7.64], [-6.3, 8.11, 7.72], [-2.26, 1.97, 8.07], [-4.91, 5.79, 8.19], [-0.91, 3.88, 9.58], [-3.54, 7.62, 9.81], [-4.8, 1.55, 10.11], [-3.56, 4.38, 10.24], [-6.3, 6.47, 10.56], [-2.15, 2.04, 10.84], [-3.41, 0.18, 12.1], [-0.77, 3.92, 12.34], [-3.54, 6.02, 12.66], [-0.76, 0.67, 12.82], [-3.54, 2.76, 13.14], [-6.19, 6.5, 13.38], [-2.15, 4.64, 14.59], [-3.29, 0.2, 14.89], [-0.75, 2.28, 15.24], [-4.81, 5.14, 15.36], [-2.29, 7.23, 15.64], [-3.41, 2.76, 15.9], [-4.62, 0.96, 17.26], [-2.06, 4.66, 17.25], [-4.82, 6.75, 17.8], [-1.97, 1.51, 17.96], [-4.81, 3.58, 18.12], [-2.21, 7.14, 18.34], [-14.18, 7.6, 7.0], [-15.43, 3.17, 7.37], [-12.88, 5.22, 7.64], [-16.89, 8.11, 7.72], [-12.85, 1.97, 8.07], [-15.5, 5.79, 8.19], [-11.49, 3.88, 9.58], [-14.13, 7.62, 9.81], [-15.38, 1.55, 10.11], [-14.14, 4.38, 10.24], [-16.89, 6.47, 10.56], [-12.74, 2.04, 10.84], [-14.0, 0.18, 12.1], [-11.36, 3.92, 12.34], [-14.13, 6.02, 12.66], [-11.35, 0.67, 12.82], [-14.12, 2.76, 13.14], [-16.78, 6.5, 13.38], [-12.74, 4.64, 14.65], [-13.88, 0.19, 14.91], [-11.35, 2.29, 15.26], [-15.39, 5.12, 15.37], [-12.86, 7.24, 15.67], [-13.99, 2.76, 15.9], [-15.24, 0.85, 17.29], [-12.7, 4.64, 17.42], [-15.37, 6.69, 17.85], [-12.6, 1.45, 17.9], [-15.46, 3.48, 18.1], [-12.71, 7.24, 18.37], [-13.86, 2.4, 31.18], [-0.86, 1.89, 30.75], [-16.03, 3.42, 28.29], [-14.56, 0.86, 28.64], [-13.86, 2.39, 25.7], [-0.86, 1.88, 25.7], [-16.05, 3.5, 23.11], [-14.66, 0.91, 23.35], [-13.87, 2.58, 20.67], [-1.0, 1.98, 20.68], [-2.33, 4.45, 31.18], [-5.22, 3.93, 30.75], [-4.5, 5.47, 28.29], [-3.03, 2.91, 28.64], [-2.33, 4.44, 25.7], [-5.21, 3.93, 25.7], [-4.41, 5.51, 23.17], [-3.01, 2.99, 22.92], [-2.22, 4.54, 20.35], [-5.08, 3.92, 20.85], [-12.45, 5.47, 31.18], [-15.33, 4.96, 30.75], [-14.62, 6.49, 28.29], [-13.15, 3.93, 28.64], [-12.44, 5.46, 25.7], [-15.33, 4.95, 25.7], [-14.62, 6.53, 23.06], [-13.09, 3.97, 23.19], [-12.28, 5.64, 20.65], [-15.14, 5.2, 20.33], [-16.8, 7.52, 31.18], [-3.8, 7.0, 30.75], [-1.57, 0.35, 28.29], [-1.62, 5.98, 28.64], [-16.79, 7.51, 25.7], [-3.8, 7.0, 25.7], [-1.69, 0.43, 23.11], [-1.61, 6.09, 23.21], [-16.8, 7.79, 20.72], [-3.75, 7.11, 20.5], [-3.75, 1.38, 31.18], [-6.63, 0.87, 30.75], [-5.92, 2.4, 28.29], [-5.97, 8.03, 28.64], [-3.74, 1.37, 25.7], [-6.62, 0.86, 25.7], [-5.9, 2.32, 23.16], [-6.1, 7.96, 23.32], [-4.06, 1.23, 20.34], [-6.83, 0.48, 20.45], [-8.1, 3.42, 31.18], [-10.98, 2.91, 30.75], [-10.27, 4.44, 28.29], [-8.8, 1.89, 28.64], [-8.09, 3.42, 25.7], [-10.97, 2.91, 25.7], [-10.19, 4.44, 23.12], [-8.81, 1.88, 23.29], [-7.87, 3.23, 20.57], [-11.07, 3.07, 20.74], [-6.69, 6.49, 31.18], [-9.57, 5.98, 30.75], [-8.86, 7.51, 28.29], [-7.39, 4.96, 28.64], [-6.68, 6.49, 25.7], [-9.56, 5.98, 25.7], [-8.98, 7.49, 23.01], [-7.3, 4.92, 23.28], [-6.58, 6.3, 20.78], [-9.35, 5.69, 20.36], [-9.51, 0.35, 31.18], [-13.92, 8.03, 30.75], [-11.68, 1.37, 28.29], [-11.74, 7.0, 28.64], [-9.5, 0.35, 25.7], [-13.91, 8.02, 25.7], [-11.7, 1.34, 23.07], [-11.79, 6.97, 23.35], [-9.68, 0.59, 20.28], [-14.06, 8.11, 20.41]], "largest_force_eV_per_A": 0.048}, "notes_on_the_results": {"warnings": ["In the joined cell, through much of the slab of TmAu, some distances between neighbours have changed by about 0.3 Å beyond any strain, so it may no longer have the structure that is named."]}, "run_times": ["structure search with the learned potential PET-MAD and D3 (170 atoms): 302 s on 16 vCPUs (Intel Xeon).", "r²SCAN+rVV10 relaxation of a slab in our DFT code, 3 runs (80 to 170 atoms): 59 to 1,746 s each on 16 vCPUs (AMD EPYC, Intel Xeon).", "r²SCAN+rVV10 single point of a slab in our DFT code, 3 runs (80 to 170 atoms): 28 to 556 s each on 16 vCPUs (AMD EPYC)."]}